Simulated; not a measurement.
{"series": "Guests put into the same voids of amorphous Ni₅₅W₄₅, in which only the guest changes", "guest": "K", "host": "amorphous Ni₅₅W₄₅", "what": "One extra K atom, put in turn into each cell's roomiest void and the roomiest that lies 4.5 Å or more from that, and the lowest way that was found out of the place in which it comes to rest. That can be the site of a host atom, which it has pushed away. These are single hops, often uphill or with neighbours moving too, and not a path across the film.", "method": "Plane-wave PAW DFT in our DFT code, in neutral cells at the host's own lattice, with a Gaussian smearing of 0.1 eV and no vibrational terms. r²SCAN relaxed the atoms to about 0.025 eV/Å, and ran climbing-image elastic bands to 0.06, at the one k-point (¼, ¼, ¼) and without the program's default test that a top has only one unstable direction. Its energies are single points with a search for lower electronic states, on a shifted 2×2×2 mesh, with a smooth cutoff centred on 510 eV, and are extrapolated to no smearing. PBEsol and RPBE have the same structures, scaled to the host's volume in that functional, with no relaxation or search of their own, so a very low barrier can come out negative. They start from r²SCAN's state, or for a foreign guest from V to Ni afresh, with a moment on it.", "search": "The learned potential PET-MAD-S 1.6 let the guest fall, up to six times, to any lower state that it found within 2 Å or behind a barrier under 0.3 eV. It then pulled it in up to 16 directions until it rested in a well 2 Å or more away, and relaxed up to six of those paths. r²SCAN ran up to four of the lowest. From r²SCAN's start, another learned potential then made bands to up to 32 points around the guest, and r²SCAN ran up to three of the lowest. Where r²SCAN met a lower start, both searches proposed again from there, for up to six rounds in all. r²SCAN's lowest band from the last start that moves the guest 1.8 Å or more is given, with any that ends in a well preferred. In 1 of the voids a like guest's result pointed to a much lower path or site, so its path, or its whole structure with this guest in its place, was tried too, with more rounds from any lower start. ", "definitions": "The solution energy is the cell's with the guest, less the host's and that of an atom of the guest's element. Where the host relaxed to a lower state once the guest was taken out, that state is the reference (host_settled_by_eV). The barrier is the path's top over its start, and the top over the element is the sum of those two. Any settling of the glass along the path counts in its top and end. An element's reference is its crystal, relaxed in each functional: body-centred cubic K. A rate is (kT/h) exp(−barrier/kT), with that prefactor assumed, for a guest that is already at the start. It ignores the hop back, and so is no rate of diffusion. Neighbours lie within 0.45 Å of the sum of the two covalent radii. Charges and volumes are Bader's, and are null where the program warned of unstable basins at or beside the guest, and for Be, whose charges proved erratic. Moments are Hirshfeld's, and in a host that is otherwise no magnet a small one on the cell alone may be an artefact. atoms_near lists those within 3.6 Å of the guest, by their x, y and z from it in Å. band is at the one k-point, and gives each image's distance of the guest from its start in Å, and its energy in eV. Of the other bands, an unfinished one was usually stopped as too high, so its top is no saddle, and one to no well ends under 0.05 eV below its top. band's_warnings are the program's own codes. estimated_change_at_a_relaxed_volume_eV comes from the pressures and the bulk modulus, and isn't included in any value.", "lab_check": "This missed its check. In 16 scored cases in glasses of metals alone, the main method's mean barrier was on average 48% from the measured activation energy of diffusion (Hahn et al., 1987; Dörner and Mehrer, 1991; Sharma et al., 1994; Faupel et al., 2003; Rigoni et al., 2024), and too low in all, where our mark was 20%. So these single hops' barriers and rates shouldn't be taken for those of long-range diffusion. Changes between guests in one glass were off by a mean of 0.18 eV, or 65% of their measured size, and 8 of the 8 over 0.3 eV had the right sign. Ag's mean barrier in CuZr was 32% over a doubtful measurement that we had set aside beforehand. No solution energy was checked.", "known_errors": "Sites differ, so in nitrides and carbides a case's mean solution energy has a standard error of about 0.24 eV (34% of its typical size), and its mean barrier one of 0.23 eV (18%). In other hosts those are 0.16 eV (26%) and 0.18 eV (16%). A missed path leaves a barrier too high, and a missed site leaves a solution energy too high and usually its barrier too low. A settling of the glass that no run exposed counts as binding, and leaves a solution energy too low. The later rounds of the search lowered the first round's top by over 0.1 eV in 161 of 791 voids. In 5% of hops the motion across the top is chiefly the host's, so the barrier of the guest's own step may differ. In 15 cases, a search twice as hard from another seed moved 90 solution energies by a mean of 0.24 eV (31% of their mean size): 22 down and 14 up by over 0.1 eV, and at worst by 2.0. It moved 88 barriers by a mean of 0.29 eV (22% of their mean size): 22 down and 24 up by over 0.1 eV, and at worst by 2.5. It moved those 15 cases' mean barriers by a mean of 0.16 eV (12% of their mean size). Going from the one k-point to the mesh moved 1309 barriers of voids and vacancies by a mean of 0.05 eV (5% of their mean size), and a 3×3×3 mesh then moved 16 voids' barriers by a mean of 0.02 eV (1% of their mean size). VASP's r²SCAN, on the same structures, differed from 23 barriers by a mean of 0.005 eV (0.5% of their mean size). The test of a top's order left 13 voids' barriers unchanged, 12 of them in metallic glasses. Three more, in trial cells of nitrides, gave no comparison, as the repeat found a lower start. No larger cell was tried.", "the_host": {"cells": "3 periodic cells with no surface, chosen from four or five for a low energy and no strong Bragg peak, though so small a cell can be partly ordered or demixed. Learned potentials quenched them from the melt (NEP89, under 1 GPa, at about 2 and 30 K/ps; PET-MAD-S 1.6 at about 60 K/ps). The learned PET-MAD-S 1.6 annealed each briefly and kept whichever of 520 or more local disturbances, swaps of unlike atoms among them, lowered it, and r²SCAN relaxed it to about zero stress. Such a glass can still settle further, and a deposited film can be more porous, less pure or crystalline.", "atoms_in_a_cell": {"Ni": 55, "W": 45}, "in_r²SCAN_without_spin": {"density_g_cm3": 14.75, "one_cell's_rough_bulk_modulus_GPa": 280, "states_at_the_Fermi_level_per_eV_and_atom": 0.85, "mean_Bader_charges_e": {"Ni": -0.38, "W": 0.46}}}, "over_the_voids": {"solution_energy_eV": {"count": 6, "mean": {"r²SCAN": 5.51, "PBEsol": 5.38, "RPBE": 5.53}, "r²SCAN's_range": [4.27, 6.27], "r²SCAN's_standard_error": 0.3, "methods'_agreement_beyond_0.05_eV": {"on_each_member's_sign": {"agree": 6, "disagree": 0}, "on_each_pair's_order": {"agree": 14, "disagree": 0, "too_close_to_tell": 1}}}, "barrier_eV": {"count": 6, "mean": {"r²SCAN": 2.01, "PBEsol": 2.01, "RPBE": 1.87}, "r²SCAN's_range": [0.81, 3.43], "r²SCAN's_standard_error": 0.34, "methods'_agreement_beyond_0.05_eV": {"on_each_member's_sign": {"agree": 6, "disagree": 0}, "on_each_pair's_order": {"agree": 12, "disagree": 1, "too_close_to_tell": 2}}}, "top_over_the_element_eV": {"count": 6, "mean": {"r²SCAN": 7.52, "PBEsol": 7.4, "RPBE": 7.4}, "r²SCAN's_range": [6.23, 9.12], "r²SCAN's_standard_error": 0.42, "methods'_agreement_beyond_0.05_eV": {"on_each_member's_sign": {"agree": 6, "disagree": 0}, "on_each_pair's_order": {"agree": 14, "disagree": 0, "too_close_to_tell": 1}}}}, "voids": [{"cell": 1, "took_the_site_of_a_host_atom": "Ni", "solution_energy_eV": {"r²SCAN": 5.36, "PBEsol": 5.18, "RPBE": 5.47}, "barrier_eV": {"r²SCAN": 1.88, "PBEsol": 1.88, "RPBE": 1.66}, "top_over_the_element_eV": {"r²SCAN": 7.24, "PBEsol": 7.06, "RPBE": 7.13}, "end_over_start_eV": {"r²SCAN": 0.9, "PBEsol": 0.9, "RPBE": 0.78}, "log10_of_the_hop's_rate_per_s": {"100 °C": {"r²SCAN": -12.5, "PBEsol": -12.5, "RPBE": -9.5, "spread": 3.0}, "400 °C": {"r²SCAN": -0.9, "PBEsol": -0.9, "RPBE": 0.7, "spread": 1.6}}, "in_r²SCAN": {"start's_distance_from_the_void_Å": 1.4, "at_the_start": {"neighbours": {"Ni": {"count": 10, "shortest_Å": 2.39, "mean_Å": 3.04}, "W": {"count": 9, "shortest_Å": 2.69, "mean_Å": 3.26}}, "charge_e": 0.47, "volume_Å³": 12.6, "moment_μB": 0.0, "atoms_near": "Ni -1.85 1.21 0.91; Ni 2.39 -0.35 0.56; W -0.12 -2.67 0.31; W 1.01 2.17 1.27; W -2.01 -0.51 -1.82; Ni 0.48 -1.87 -2.01; W 0.65 2.41 -1.71; Ni -0.68 -1.58 2.54; Ni 0.30 0.39 -3.05; Ni -2.43 -1.98 0.47; Ni 2.67 1.62 -0.61; Ni 1.76 -2.14 1.86; W 1.52 0.16 3.03; Ni -1.06 3.25 -0.19; Ni 2.40 -2.46 -0.47; W 2.68 -0.63 -2.22; W -1.12 0.82 3.27"}, "host_atoms_displaced_over_1_Å_at_the_start": {"Ni": 2}, "rise_in_the_cell's_pressure_on_insertion_GPa": 4.87, "estimated_change_at_a_relaxed_volume_eV": {"solution_energy": -0.35, "barrier": -0.1}, "at_the_top": {"neighbours": {"Ni": {"count": 11, "shortest_Å": 2.3, "mean_Å": 2.96}, "W": {"count": 5, "shortest_Å": 2.68, "mean_Å": 2.95}}, "charge_e": 0.42, "volume_Å³": 12.1, "moment_μB": 0.0, "atoms_near": "Ni 1.34 0.22 -1.85; Ni -2.00 -0.98 0.80; Ni 1.35 -2.15 -0.16; W 0.64 1.42 2.17; Ni 0.66 -1.65 2.07; W -0.97 -1.74 -1.88; W -0.02 2.74 -0.65; Ni 2.36 1.86 -0.01; W -2.24 1.60 1.29; Ni -1.13 -0.11 2.84; Ni -2.42 1.55 -1.24; Ni -1.00 -3.01 0.20; Ni 3.14 -0.60 -0.17; Ni 2.64 -0.09 2.20; W -0.51 1.65 -3.03; Ni 1.59 -1.89 -2.60"}, "moving_most_across_the_top": "the guest", "at_the_end": {"neighbours": {"Ni": {"count": 12, "shortest_Å": 2.44, "mean_Å": 2.91}, "W": {"count": 6, "shortest_Å": 2.73, "mean_Å": 3.29}}, "charge_e": 0.49, "volume_Å³": 12.4, "moment_μB": 0.0}, "jump_Å": 2.65, "neighbours_left_behind": 9, "other_atoms_that_moved_over_1_Å": ["Ni 2.0", "W 1.6", "Ni 1.5", "W 1.4", "W 1.4", "Ni 1.2", "Ni 1.1", "Ni 1.0"], "band": [[0.0, 0.0], [0.4, 0.42], [0.8, 1.06], [1.3, 1.24], [1.5, 1.39], [1.9, 1.76], [2.4, 1.87], [2.6, 1.76], [2.6, 1.36], [2.6, 0.82], [2.6, 0.77]], "other_bands'_tops_eV": ["1.99 (unfinished)", "2.33 (unfinished)"], "moved_with_spin": false, "rise_in_the_cell's_pressure_from_start_to_top_GPa": 0.69}}, {"cell": 1, "took_the_site_of_a_host_atom": "W", "solution_energy_eV": {"r²SCAN": 5.69, "PBEsol": 5.49, "RPBE": 5.72}, "barrier_eV": {"r²SCAN": 3.43, "PBEsol": 3.46, "RPBE": 3.33}, "top_over_the_element_eV": {"r²SCAN": 9.12, "PBEsol": 8.96, "RPBE": 9.05}, "end_over_start_eV": {"r²SCAN": -1.0, "PBEsol": -0.89, "RPBE": -0.97}, "log10_of_the_hop's_rate_per_s": {"100 °C": {"r²SCAN": -33.4, "PBEsol": -33.9, "RPBE": -32.1, "spread": 1.8}, "400 °C": {"r²SCAN": -12.5, "PBEsol": -12.8, "RPBE": -11.8, "spread": 1.0}}, "in_r²SCAN": {"start's_distance_from_the_void_Å": 1.6, "at_the_start": {"neighbours": {"Ni": {"count": 7, "shortest_Å": 2.4, "mean_Å": 3.05}, "W": {"count": 10, "shortest_Å": 2.79, "mean_Å": 3.1}}, "charge_e": 0.5, "volume_Å³": 12.7, "moment_μB": 0.0, "atoms_near": "Ni -0.08 -0.74 -2.28; W -2.25 1.42 0.84; Ni 2.30 -0.59 -1.58; W 1.21 1.70 -2.02; W 1.18 -2.67 -0.17; Ni 2.62 1.31 0.00; Ni 2.76 -0.94 0.83; W 0.79 -1.55 2.49; W -0.19 1.45 2.68; W 0.36 3.01 0.40; W -1.97 -0.92 2.18; Ni -1.20 -2.78 0.71; W -2.45 -1.56 -1.12; Ni -2.39 0.53 -2.29; W 2.34 0.82 2.49; W -1.37 2.77 -1.70"}, "host_atoms_displaced_over_1_Å_at_the_start": {"Ni": 1, "W": 1}, "rise_in_the_cell's_pressure_on_insertion_GPa": 5.07, "estimated_change_at_a_relaxed_volume_eV": {"solution_energy": -0.38, "barrier": -0.18}, "at_the_top": {"neighbours": {"Ni": {"count": 8, "shortest_Å": 2.43, "mean_Å": 2.66}, "W": {"count": 9, "shortest_Å": 2.51, "mean_Å": 3.35}}, "charge_e": 0.42, "volume_Å³": 11.7, "moment_μB": 0.0, "atoms_near": "Ni 0.19 0.21 -2.41; W -2.51 -0.15 0.07; Ni -1.33 1.92 0.95; Ni 0.31 2.31 -1.03; Ni 2.44 -0.48 -0.75; Ni 0.40 -2.08 -1.50; W 1.83 -0.15 1.86; Ni 2.23 1.70 0.28; Ni -0.17 -1.74 2.23; Ni -0.83 0.41 2.75; W -1.34 -2.71 0.39; W 1.80 -2.50 0.86; W -2.04 1.85 -1.89"}, "moving_most_across_the_top": "W, 2.5 Å from the guest", "at_the_end": {"neighbours": {"Ni": {"count": 10, "shortest_Å": 2.39, "mean_Å": 2.85}, "W": {"count": 10, "shortest_Å": 2.74, "mean_Å": 3.47}}, "charge_e": 0.53, "volume_Å³": 12.6, "moment_μB": 0.0}, "jump_Å": 3.59, "neighbours_left_behind": 11, "other_atoms_that_moved_over_1_Å": ["Ni 3.3", "W 2.9", "W 2.4", "Ni 1.5"], "band": [[0.0, 0.0], [0.0, 0.93], [0.0, 1.07], [0.9, 1.37], [2.1, 1.66], [3.1, 2.91], [3.5, 3.36], [3.7, 3.13], [3.8, 1.71], [3.8, -0.33], [3.6, -0.95]], "moved_with_spin": false, "rise_in_the_cell's_pressure_from_start_to_top_GPa": 1.09}}, {"cell": 2, "took_the_site_of_a_host_atom": "Ni", "solution_energy_eV": {"r²SCAN": 5.29, "PBEsol": 5.06, "RPBE": 5.33}, "barrier_eV": {"r²SCAN": 1.87, "PBEsol": 2.02, "RPBE": 1.78}, "top_over_the_element_eV": {"r²SCAN": 7.15, "PBEsol": 7.08, "RPBE": 7.1}, "end_over_start_eV": {"r²SCAN": 1.45, "PBEsol": 1.67, "RPBE": 1.5}, "log10_of_the_hop's_rate_per_s": {"100 °C": {"r²SCAN": -12.3, "PBEsol": -14.4, "RPBE": -11.1, "spread": 3.3}, "400 °C": {"r²SCAN": -0.8, "PBEsol": -2.0, "RPBE": -0.2, "spread": 1.8}}, "in_r²SCAN": {"start's_distance_from_the_void_Å": 1.2, "at_the_start": {"neighbours": {"Ni": {"count": 6, "shortest_Å": 2.52, "mean_Å": 2.76}, "W": {"count": 10, "shortest_Å": 2.72, "mean_Å": 3.14}}, "charge_e": 0.47, "volume_Å³": 12.2, "moment_μB": 0.0, "atoms_near": "Ni -1.94 0.22 1.59; Ni 0.36 -2.53 0.78; W 0.37 1.64 2.13; W 2.45 -1.14 0.28; Ni -1.95 -1.91 -0.24; W 1.20 0.63 -2.42; Ni -1.07 1.90 -1.78; Ni -2.69 0.33 -0.81; W -1.25 -0.55 -2.63; Ni 2.57 1.50 0.21; W 0.16 -2.64 -1.69; W -1.81 2.62 0.48; W 0.83 3.12 -0.29; W 0.76 -1.09 2.98"}, "host_atoms_displaced_over_1_Å_at_the_start": {"Ni": 1}, "rise_in_the_cell's_pressure_on_insertion_GPa": 4.33, "estimated_change_at_a_relaxed_volume_eV": {"solution_energy": -0.28, "barrier": -0.27}, "at_the_top": {"neighbours": {"Ni": {"count": 8, "shortest_Å": 2.62, "mean_Å": 3.05}, "W": {"count": 10, "shortest_Å": 2.61, "mean_Å": 3.32}}, "charge_e": 0.48, "volume_Å³": 13.1, "moment_μB": 0.0, "atoms_near": "W -1.30 0.40 -2.23; Ni 0.30 -2.38 1.03; Ni -2.54 -0.71 -0.09; W 2.45 -0.42 0.96; W 1.47 1.62 -1.67; Ni -1.80 1.00 1.90; W 0.38 -0.35 2.92; Ni -0.76 2.68 -1.18; Ni -2.60 1.55 -0.36; Ni 2.50 -0.91 -1.86; W -1.87 -1.48 2.25; W 0.32 2.26 2.54; W 1.27 -3.01 -1.19; Ni 2.63 2.13 0.95; Ni -1.91 -2.95 -0.42"}, "moving_most_across_the_top": "the guest", "at_the_end": {"neighbours": {"Ni": {"count": 8, "shortest_Å": 2.34, "mean_Å": 3.03}, "W": {"count": 9, "shortest_Å": 2.51, "mean_Å": 3.24}}, "charge_e": 0.5, "volume_Å³": 13.1, "moment_μB": 0.0}, "jump_Å": 2.31, "neighbours_left_behind": 7, "other_atoms_that_moved_over_1_Å": ["W 2.1", "Ni 1.8", "W 1.4"], "band": [[0.0, 0.0], [0.1, 0.27], [0.2, 1.0], [0.5, 1.8], [1.0, 1.91], [1.5, 1.73], [2.3, 1.56]], "other_bands'_tops_eV": ["3.90", "4.39 (unfinished)"], "moved_with_spin": false, "rise_in_the_cell's_pressure_from_start_to_top_GPa": 1.77}}, {"cell": 2, "took_the_site_of_a_host_atom": "Ni", "solution_energy_eV": {"r²SCAN": 4.27, "PBEsol": 4.15, "RPBE": 4.3}, "barrier_eV": {"r²SCAN": 1.97, "PBEsol": 1.94, "RPBE": 1.75}, "top_over_the_element_eV": {"r²SCAN": 6.23, "PBEsol": 6.09, "RPBE": 6.05}, "end_over_start_eV": {"r²SCAN": 0.63, "PBEsol": 0.51, "RPBE": 0.64}, "log10_of_the_hop's_rate_per_s": {"100 °C": {"r²SCAN": -13.6, "PBEsol": -13.4, "RPBE": -10.8, "spread": 2.8}, "400 °C": {"r²SCAN": -1.6, "PBEsol": -1.4, "RPBE": 0.0, "spread": 1.6}}, "in_r²SCAN": {"start's_distance_from_the_void_Å": 4.3, "at_the_start": {"neighbours": {"Ni": {"count": 8, "shortest_Å": 2.5, "mean_Å": 2.86}, "W": {"count": 9, "shortest_Å": 2.96, "mean_Å": 3.28}}, "charge_e": 0.53, "volume_Å³": 12.8, "moment_μB": 0.0, "atoms_near": "Ni 2.36 0.43 0.72; Ni 1.55 -1.95 0.66; Ni 0.97 -1.70 -1.70; Ni -2.66 -0.36 0.00; Ni 0.72 2.52 0.78; Ni 0.10 1.29 2.64; W -1.97 2.19 0.21; W -1.83 0.80 -2.19; W -1.53 -1.96 -1.75; Ni 2.31 0.99 -1.87; W -0.77 -1.80 2.55; W 0.24 2.55 -2.01; W 1.68 -0.62 2.90; W -2.18 0.55 2.59"}, "host_atoms_displaced_over_1_Å_at_the_start": {"Ni": 2, "W": 2}, "rise_in_the_cell's_pressure_on_insertion_GPa": 4.81, "estimated_change_at_a_relaxed_volume_eV": {"solution_energy": -0.34, "barrier": -0.1}, "at_the_top": {"neighbours": {"Ni": {"count": 9, "shortest_Å": 2.36, "mean_Å": 2.88}, "W": {"count": 7, "shortest_Å": 2.77, "mean_Å": 3.18}}, "charge_e": 0.49, "volume_Å³": 12.6, "moment_μB": 0.0, "atoms_near": "Ni -0.29 0.00 2.34; Ni -1.04 1.93 1.28; Ni 1.73 0.32 -1.89; W -2.64 -0.76 -0.41; Ni -0.83 -2.55 -0.81; W 2.79 0.35 0.44; Ni 1.51 2.39 -0.54; Ni -0.29 1.83 -2.33; Ni 1.32 1.77 2.00; W -0.83 -0.75 -2.78; W 1.92 -2.14 -1.10; Ni 0.75 -2.95 0.97; W -1.62 -2.19 1.86; W -2.70 1.99 -0.68"}, "moving_most_across_the_top": "Ni, 2.4 Å from the guest", "at_the_end": {"neighbours": {"Ni": {"count": 7, "shortest_Å": 2.46, "mean_Å": 2.94}, "W": {"count": 10, "shortest_Å": 2.64, "mean_Å": 3.21}}, "charge_e": 0.49, "volume_Å³": 12.5, "moment_μB": 0.0}, "jump_Å": 2.38, "neighbours_left_behind": 9, "other_atoms_that_moved_over_1_Å": ["Ni 3.2", "Ni 3.1"], "band": [[0.0, 0.0], [0.6, 0.54], [1.0, 1.26], [1.0, 1.33], [1.1, 1.18], [1.5, 0.24], [1.8, 0.59], [2.1, 1.86], [2.1, 1.72], [2.1, 0.86], [2.4, 0.6]], "moved_with_spin": false, "rise_in_the_cell's_pressure_from_start_to_top_GPa": 0.67}}, {"cell": 3, "took_the_site_of_a_host_atom": "W", "solution_energy_eV": {"r²SCAN": 6.2, "PBEsol": 6.21, "RPBE": 6.15}, "barrier_eV": {"r²SCAN": 2.1, "PBEsol": 2.03, "RPBE": 1.9}, "top_over_the_element_eV": {"r²SCAN": 8.3, "PBEsol": 8.23, "RPBE": 8.05}, "end_over_start_eV": {"r²SCAN": -0.24, "PBEsol": -0.24, "RPBE": -0.19}, "log10_of_the_hop's_rate_per_s": {"100 °C": {"r²SCAN": -15.4, "PBEsol": -14.5, "RPBE": -12.8, "spread": 2.6}, "400 °C": {"r²SCAN": -2.5, "PBEsol": -2.0, "RPBE": -1.1, "spread": 1.4}}, "in_r²SCAN": {"start's_distance_from_the_void_Å": 1.5, "at_the_start": {"neighbours": {"Ni": {"count": 8, "shortest_Å": 2.55, "mean_Å": 2.91}, "W": {"count": 8, "shortest_Å": 2.91, "mean_Å": 3.2}}, "charge_e": 0.52, "volume_Å³": 13.0, "moment_μB": 0.0, "atoms_near": "Ni -2.08 1.44 -0.35; Ni 2.18 1.48 -0.27; Ni 0.97 0.60 2.42; Ni -2.55 -1.05 -0.45; Ni 0.69 -0.15 -2.81; W 2.21 -1.22 1.45; Ni -0.39 -1.53 2.50; W -0.71 -2.89 0.00; W 2.52 -1.09 -1.17; W -0.13 2.35 -1.88; W -2.42 0.16 1.82; W -1.72 -0.28 -2.67; Ni -0.91 2.03 2.36; Ni -0.73 3.40 0.25"}, "host_atoms_displaced_over_1_Å_at_the_start": {"Ni": 2, "W": 4}, "rise_in_the_cell's_pressure_on_insertion_GPa": 6.03, "estimated_change_at_a_relaxed_volume_eV": {"solution_energy": -0.53, "barrier": -0.22}, "at_the_top": {"neighbours": {"Ni": {"count": 9, "shortest_Å": 2.54, "mean_Å": 3.01}, "W": {"count": 9, "shortest_Å": 2.86, "mean_Å": 3.26}}, "charge_e": 0.53, "volume_Å³": 13.1, "moment_μB": 0.0, "atoms_near": "Ni -2.49 0.00 -0.52; Ni -0.89 2.55 0.34; Ni -0.13 -0.41 2.72; Ni 0.82 1.80 2.06; W 2.63 -0.01 -1.12; W 2.50 0.10 1.48; Ni 0.68 0.93 -2.67; W -1.30 -2.62 -0.19; W 0.51 -1.61 -2.60; W -2.11 1.24 1.94; Ni 2.02 2.43 -0.29; Ni -2.42 -1.19 1.75; W -1.79 0.84 -2.69; W 2.00 -2.61 -0.75; Ni 1.64 -2.11 2.08; Ni -0.68 -2.73 2.12"}, "moving_most_across_the_top": "Ni, 2.7 Å from the guest", "at_the_end": {"neighbours": {"Ni": {"count": 8, "shortest_Å": 2.56, "mean_Å": 2.87}, "W": {"count": 10, "shortest_Å": 2.87, "mean_Å": 3.32}}, "charge_e": 0.55, "volume_Å³": 13.0, "moment_μB": 0.0}, "jump_Å": 2.31, "neighbours_left_behind": 6, "other_atoms_that_moved_over_1_Å": ["Ni 2.5", "W 2.4", "Ni 2.4", "W 2.4"], "band": [[0.0, 0.0], [0.0, 0.11], [0.3, 0.37], [0.7, 1.04], [1.0, 1.81], [1.1, 2.22], [1.2, 1.93], [1.4, 1.34], [1.7, 0.86], [2.0, 0.22], [2.3, -0.22]], "other_bands'_tops_eV": ["2.48", "3.46 (unfinished)", "3.65 (unfinished)"], "moved_with_spin": false, "rise_in_the_cell's_pressure_from_start_to_top_GPa": 1.14}}, {"cell": 3, "solution_energy_eV": {"r²SCAN": 6.27, "PBEsol": 6.22, "RPBE": 6.2}, "barrier_eV": {"r²SCAN": 0.81, "PBEsol": 0.73, "RPBE": 0.82}, "top_over_the_element_eV": {"r²SCAN": 7.08, "PBEsol": 6.95, "RPBE": 7.02}, "end_over_start_eV": {"r²SCAN": -1.17, "PBEsol": -1.14, "RPBE": -1.05}, "log10_of_the_hop's_rate_per_s": {"100 °C": {"r²SCAN": 1.9, "PBEsol": 3.0, "RPBE": 1.8, "spread": 1.2}, "400 °C": {"r²SCAN": 7.1, "PBEsol": 7.7, "RPBE": 7.0, "spread": 0.7}}, "host_settled_by_eV": {"r²SCAN": 0.02}, "in_r²SCAN": {"start's_distance_from_the_void_Å": 1.2, "at_the_start": {"neighbours": {"Ni": {"count": 10, "shortest_Å": 2.57, "mean_Å": 3.01}, "W": {"count": 8, "shortest_Å": 2.59, "mean_Å": 3.19}}, "charge_e": 0.47, "volume_Å³": 12.5, "moment_μB": 0.0, "atoms_near": "Ni 1.54 1.58 1.30; W -1.21 -0.80 -2.14; Ni 1.89 1.11 -1.41; W 2.53 -0.81 0.67; Ni -0.90 2.54 0.62; Ni 0.32 -2.38 1.38; W -1.41 -0.69 2.32; Ni -0.35 2.26 -1.61; W -2.61 1.25 -0.75; Ni 1.53 -2.49 -0.92; Ni 1.04 -0.42 2.88; W -2.99 -1.50 -0.06; Ni -0.70 1.69 2.81; W -0.87 -3.19 -0.66; Ni 1.39 -0.97 -2.92"}, "host_atoms_displaced_over_1_Å_at_the_start": {"Ni": 1, "W": 1}, "rise_in_the_cell's_pressure_on_insertion_GPa": 5.56, "estimated_change_at_a_relaxed_volume_eV": {"solution_energy": -0.45, "barrier": 0.05}, "at_the_top": {"neighbours": {"Ni": {"count": 10, "shortest_Å": 2.34, "mean_Å": 2.93}, "W": {"count": 7, "shortest_Å": 2.6, "mean_Å": 3.14}}, "charge_e": 0.42, "volume_Å³": 12.0, "moment_μB": 0.0, "atoms_near": "Ni 1.18 1.60 -1.23; W -2.00 -1.04 -1.28; Ni 0.74 1.31 2.13; W 1.85 -1.05 1.54; W -1.73 -0.62 1.93; Ni -1.33 2.11 -1.10; Ni 0.67 -1.17 -2.38; Ni 0.87 -2.68 -0.18; Ni -1.51 2.11 1.31; Ni -0.52 0.79 -2.96; Ni 2.74 1.19 0.86; W 2.99 -0.76 -1.15; Ni -0.23 -2.58 2.06; W -3.35 1.01 0.01"}, "moving_most_across_the_top": "Ni, 2.3 Å from the guest", "at_the_end": {"neighbours": {"Ni": {"count": 9, "shortest_Å": 2.56, "mean_Å": 2.8}, "W": {"count": 8, "shortest_Å": 3.06, "mean_Å": 3.29}}, "charge_e": 0.54, "volume_Å³": 12.7, "moment_μB": 0.0}, "jump_Å": 2.19, "neighbours_left_behind": 6, "other_atoms_that_moved_over_1_Å": ["Ni 2.6", "Ni 2.3", "W 1.8", "Ni 1.4", "W 1.1"], "band": [[0.0, 0.0], [0.1, 0.16], [0.3, 0.53], [0.6, 0.69], [0.8, 0.73], [1.0, 0.77], [1.3, 0.54], [1.6, -0.22], [1.9, -0.79], [2.1, -1.21], [2.2, -1.32]], "other_bands'_tops_eV": ["1.82 (unfinished)"], "moved_with_spin": false, "rise_in_the_cell's_pressure_from_start_to_top_GPa": -0.35}}], "run_times": ["a search for paths on the learned potential PET-MAD-S 1.6 (101 atoms): 6,315 s on 16 vCPUs (AMD EPYC).", "r²SCAN relaxations and elastic bands in our DFT code, for a guest in a void, 7 runs (101 atoms): 37 to 229 s each on one H100.", "searches for saddles and their ends with a learned potential, and not DFT, 6 runs (101 atoms): 4 to 6 s each on one shared H100.", "searches for lower electronic states, and single points in r²SCAN, PBEsol and RPBE, in our DFT code, 8 runs (100 to 101 atoms): 49 to 135 s each on one H100.", "r²SCAN relaxation of an element's crystal in our DFT code (1 atoms): 8 s on 8 vCPUs (AMD EPYC).", "PBEsol relaxation of an element's crystal in our DFT code (1 atoms): 7 s on 8 vCPUs (AMD EPYC).", "RPBE relaxation of an element's crystal in our DFT code (1 atoms): 8 s on 8 vCPUs (AMD EPYC).", "searches for lower electronic states, and single points in r²SCAN, PBEsol and RPBE, in our DFT code, 2 runs (100 atoms): 46 to 49 s each on one H200."]}